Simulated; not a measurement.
{"formula": "HfTiCN", "space_group": "R3m", "property": "plasma frequency and Fermi velocity", "method": {"name": "r²SCAN", "program": "The DFT code and BoltzTraP2 26.3.1", "known_error": "In our tests on 28 metals, its plasma frequencies missed the measured ones by 13% in the median and were mostly too high, most of all in the magnets Fe and FeSn, at 1.7 and 2.6 times the measured."}, "notes": ["BoltzTraP2 interpolated the bands from 512 irreducible k-points. The sums over the Fermi surface are at 300 K, without spin–orbit coupling. The plasma frequency is Drude's, unscreened. All electrons are taken to have one mean free path λ, which isn't calculated. Correlations that make electrons heavier are left out."], "values": {"plasma_frequency_eV": 6.1, "rms_fermi_velocity_1e5_m_per_s": 7.21, "resistivity_times_mean_free_path_1e-16_ohm_m2": 9.89, "lowest_plasma_frequency_eV": 6.06, "highest_plasma_frequency_eV": 6.12, "resistivity_times_mean_free_path_along_best_axis_1e-16_ohm_m2": 9.81, "resistivity_times_mean_free_path_along_worst_axis_1e-16_ohm_m2": 9.93}, "structure": {"cell": {"a": 3.146, "c": 15.363}, "sites": [["Hf", "3a", 0, 0, 0], ["Ti", "3a", 0, 0, 0.4978], ["C", "3a", 0, 0, 0.7535], ["N", "3a", 0, 0, 0.2466]], "relaxed_in": "r²SCAN", "starting_structure": "a calculated one from the Materials Project"}, "ground_state": {"method": "r²SCAN", "program": "dft", "energy_above_hull_meV_per_atom": 53, "magnetic_order": "none"}, "notes_on_the_results": {"notes": ["The plasma frequency is 6.12 eV in the ab plane and 6.06 along c, with a root mean square of 6.10. On their own k-mesh, these sums have 0.30 states per eV and atom at the Fermi level.", "The resistivity times λ is 9.93 × 10⁻¹⁶ Ω m² in the ab plane and 9.81 along c, with a harmonic mean of 9.89."]}, "run_times": {"this_property": ["r²SCAN single point with band energies, 3 runs (4 atoms, 1,323 k-points): from 8 s (bands at 169 k-points) to 16 s (bands at 320 k-points) on 4 vCPUs (AMD EPYC), summing to 38 s.", "BoltzTraP2, band interpolation and Boltzmann transport, 2 runs (4 atoms, 3 bands): 7 s (169 irreducible k-points) and 7 s (512 irreducible k-points) on 4 vCPUs (AMD EPYC).", "Together these used 3.5 vCPU-minutes."]}}